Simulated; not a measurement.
{"formula": "Ca4Bi2O", "space_group": "I4/mmm", "property": "lattice thermal conductivity", "of": {"temperature_K": 600}, "method": {"name": "the phonons' Boltzmann equation with three-phonon, four-phonon and isotope scattering, and wave-like tunnelling between branches, on forces from r²SCAN+rVV10", "program": "The DFT code, phono3py 4.13 and FourPhonon 1.3, with our own scripts for the force constants", "known_error": "In our tests near 300 K, some in PBEsol, crystals that were too anharmonic for this method or had imaginary modes came out at 0.3 to 4 times the measured value."}, "notes": ["The crystal is taken as perfectly ordered, and any mixing of its elements on one kind of site, as in a solid solution, would usually lower the conductivity, and greatly if their masses differ widely.", "Wavevectors q are in the reciprocal axes of the conventional cell.", "The vibrations are calculated without spin–orbit coupling, which can shift them with such heavy atoms.", "The remaining notes are on the crystal's structure and ground state.", "Without spin–orbit coupling, the gap in r²SCAN+rVV10 of a compound of Pb, Bi or Po can be far wider than the real one, as it is in PbTe and Bi₂Te₃.", "With spin–orbit coupling a gap in r²SCAN+rVV10 is usually too narrow, so it needn't be nearer the real one than the gap without."], "caution": "Some of these results are doubtful; see the notes after them.", "values": {"conductivity_W_per_m_K": null}, "structure": {"cell": {"a": 4.716, "c": 16.418}, "sites": [["Ca", "4c", 0, 0.5, 0], ["Ca", "4e", 0, 0, 0.1631], ["Bi", "4e", 0, 0, 0.3594], ["O", "2a", 0, 0, 0]], "relaxed_in": "r²SCAN+rVV10", "starting_structure": "a calculated one from the Materials Project"}, "ground_state": {"method": "r²SCAN+rVV10", "program": "dft", "energy_above_hull_meV_per_atom": 0, "magnetic_order": "none"}, "notes_on_the_results": {"notes": ["The conductivity isn't settled, since at 600 K the calculated widths of its phonons are on average 45.8% of their frequencies, counting none as over 100%, and we trust this perturbation theory only up to 8%. Without four-phonon scattering, whose calculated rates are unsure once they are so high, the mean width would be 21.3%. The fitted force constants give no imaginary phonon.", "The solution itself came to 0.54 W/(m K), as a mean over directions. That and the figures below may be far off, and count as no values. In our tests, crystals that were too anharmonic mostly came out at 0.4 to 0.9 times their measured conductivities, but CuI at 4 times. The force constants were fitted to the forces in 98 randomly displaced supercells, with Born charges found by perturbation theory with r²SCAN.", "By direction, the solution came to 0.66 W/(m K) in the plane of a and b, and 0.30 along c.", "The heat capacity is 1.56 MJ/(m³ K). In displacements as large as classical thermal motion's, the cubic forces are 23% of the harmonic ones. The strongest bonds set that figure, which says little of a loosely held atom. Over all the modes, most of which carry little heat, the phonons' widths are on average 45.8% of their frequencies, and would be 21.3% without four-phonon scattering. Four-phonon collisions make 35% of the scattering of those that carry the heat.", "Half of the heat is carried by phonons below 57 cm⁻¹, and nine tenths below 279, in a spectrum that reaches 408. Half is carried by free paths of over 3.1 nm, in modes that hold 1.0% of the heat capacity. Half is carried by phonons that are faster than 2.3 km/s, and half by those that live longer than 1.9 ps. These medians follow whichever modes still carry the heat, so more scattering can raise them. Those figures are of the mean over directions. In the worst one, half of the heat is carried by modes that hold 0.04% of the heat capacity, and the carriers' median speed that way is 1.6 km/s and their median lifetime 18 ps. In the best, those are 1.1%, 1.8 km/s and 1.1 ps.", "By frequency, in steps of 50 cm⁻¹ from zero, the shares of the heat are 47, 14, 3, 11, 12, 7 and 4%, with 3% above 350. By branch, counted from the lowest at each wavevector, the first 6 carry 6, 37, 11, 3, 4 and 0%, and the other 15 together 39%.", "These are the 8 modes with the largest shares of the heat on this mesh of 1,690 wavevectors, each with its number of equivalent wavevectors, its frequency, speed and lifetime, and their joint share: branch 2 at q = (1/13, 1/13, 1/5), ×8, 22 cm⁻¹, 2.4 km/s, 27 ps, 6.4%; branch 2 at q = (1/13, 0, 1/5), ×8, 18 cm⁻¹, 2.6 km/s, 19 ps, 5.8%; branch 3 at q = (1/13, 0, 0), ×4, 23 cm⁻¹, 4.1 km/s, 9.6 ps, 4.8%; branch 2 at q = (1/13, 0, 0), ×4, 16 cm⁻¹, 2.8 km/s, 20 ps, 4.5%; branch 2 at q = (1/13, 1/13, 0), ×4, 20 cm⁻¹, 2.5 km/s, 28 ps, 4.1%; branch 3 at q = (1/13, 0, 1/5), ×8, 27 cm⁻¹, 3.8 km/s, 5.3 ps, 3.5%; branch 1 at q = (0, 0, 2/5), ×2, 18 cm⁻¹, 2.0 km/s, 46 ps, 1.5%; branch 2 at q = (0, 0, 2/5), ×2, 18 cm⁻¹, 2.0 km/s, 46 ps, 1.5%. The modes nearest Γ also stand for the longer waves that the mesh misses, so their shares, and those of the lowest frequencies, depend on the mesh. The four-phonon rates are sampled at random, so the lifetime and share of a mode that is scattered mostly that way can be far off.", "It would be 141% higher without four-phonon scattering, the same with one isotope of each element, and 7% higher by relaxation times. The rise without four-phonon scattering is more than those collisions' share suggests, partly since it rests on modes with little other scattering, which are sampled coarsely. Tunnelling between modes gives 29% of it, or 0.16 W/(m K), which is left out of the shares of the heat above. Tunnelling isn't calculated again for any figure in grains, with one isotope or without four-phonon scattering. Our own correction for the longest sound waves, which phono3py's mesh samples poorly, gives 8% of the conductivity. In grains of 100 nm, whose walls scatter every phonon, it is 0.48 W/(m K), or 89% as much.", "At 600 K its phonons are strongly damped. Heat then also shifts their frequencies, which is left out, and can change the value by a third or more.", "A separate calculation of its harmonic spectrum, by frozen waves, found no imaginary mode at its own wavevectors."]}, "run_times": {"this_property": ["Drawing of randomly displaced supercells: 1 s on 4 vCPUs (Intel Xeon).", "r²SCAN+rVV10 single point, 60 runs: from 20 s (28 atoms, 12 k-points) to 74 s (35 atoms, 8 k-points) on 16 vCPUs, summing to 32 min.", "r²SCAN+rVV10 single point, 42 runs: from 40 s (21 atoms, 12 k-points) to 98 s (28 atoms, 2×2×2 k-mesh) on 4 vCPUs, summing to 47 min.", "r²SCAN DFPT permittivity and Born charges with their ground state (7 atoms, 147 k-points, 384-point k-mesh for the field's response in a reduced basis): 94 s on 16 vCPUs (AMD EPYC).", "phono3py and FourPhonon, phonon Boltzmann transport with three-phonon scattering and randomly sampled four-phonon processes, after a fit of force constants to given forces (7 atoms, 1,690 three-phonon q-points): 3.9 min on 16 vCPUs (AMD EPYC).", "Together these used 13 vCPU-hours."]}}